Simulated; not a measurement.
{"formula": "NbCoRh", "space_group": "Cmcm", "property": "magnetic moments under pressure", "method": {"name": "r²SCAN, from cells of slightly less and more volume with the shape and atoms relaxed, at 0 K", "program": "dft", "known_error": "In our tests of r²SCAN on three strongly magnetic metals, the net moment's fall with pressure was within 12% of the measured one in two of them, but three times too small in YFe₂, and in 29 crystals whose d ln m/d ln V was 1 or more, another meta-GGA found no magnetic order in half, and typically differed by a factor of two in the rest."}, "notes": ["The remaining notes are on the crystal's structure and ground state.", "r²SCAN puts the magnetic metals Cr, Fe and Co too low in energy beside many of their compounds, so one that has been made can seem unstable, most of all where that element is among its competing phases.", "r²SCAN can give a metal moments that are too large, or that the real one lacks, and can choose the wrong order."], "caution": "The crystal's structure or ground state is in some doubt; see the notes after the results.", "values": {"log_moment_slope_with_log_volume": 5.21, "hydrostatic_bulk_modulus_GPa": 209}, "structure": {"cell": {"a": 3.741, "b": 11.636, "c": 3.835}, "sites": [["Nb", "4c", 0, 0.103, 0.25], ["Co", "4c", 0, 0.7508, 0.25], ["Rh", "4c", 0, 0.4127, 0.25]], "relaxed_in": "r²SCAN", "starting_structure": "a calculated one from the Alexandria database"}, "ground_state": {"method": "r²SCAN", "program": "dft", "energy_above_hull_meV_per_atom": 75, "magnetic_order": "antiferromagnetic"}, "notes_on_the_results": {"notes": ["With 2% less and more volume (steps of 0.02 in ln V), and the shape and atoms relaxed, in the same magnetic order, the pressure changes by +4.38 and −3.97 GPa, which is a bulk modulus of 209 GPa. Each 1% of volume changes a by 0.28%, b by 0.33% and c by 0.39%.", "The integral of the spin density's size, which is 0.47 μB per atom, changes by −10.85% when squeezed and by +9.98% when stretched, so d ln m/d ln V is 5.21.", "The remaining notes are on the crystal's structure and ground state.", "In its magnetic order, a distortion shifts atoms by up to 0.02 Å, which is averaged out in the structure that is given."]}, "run_times": {"this_property": ["r²SCAN relaxation in a fixed cell, 7 runs (12 atoms, 528 k-points, spin-polarised): from 59 s (2 steps) to 2.6 min (3 steps) on 16 vCPUs, summing to 11 min."]}}